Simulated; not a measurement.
{"formula": "K3NaFeCl6", "space_group": "C2/c", "property": "electric field gradients and quadrupole couplings", "method": {"name": "r²SCAN+U+rVV10 (U = 2.5 eV on Fe)", "program": "dft", "known_error": "In our tests on 74 crystals, none a known magnet or with a U, 83 quadrupole couplings lay typically 10% from the measured ones, but small ones can be far off, and in four salts with nearly degenerate d orbitals Fe's Mössbauer splittings were mostly 1.6 to 3 times too large."}, "notes": ["The gradients are for atoms at rest. Vzz is the tensor's principal value of largest size. A coupling is the size of eQVzz/h, for the isotope's tabulated quadrupole moment Q (Stone, IAEA, INDC(NDS)-0833, 2021). A site's number counts its element's sites in the structure's order.", "The gradients are those of the magnetic state, whose order, uneven filling of the orbitals or slight distortion can give a site a gradient or an asymmetry that the structure's symmetry forbids. Where it makes a site's atoms differ, the largest is given. An NQR line leaves out the hyperfine field of that order, which would split it.", "The remaining notes are on the crystal's structure and ground state.", "The crystal's structure is within 0.1 Å of space group R-3c.", "In our tests on five chlorides and bromides, the gap in r²SCAN with a U was up to 1.5 eV too narrow.", "r²SCAN+U+rVV10 can choose the wrong magnetic order, or give one to a crystal that really has none.", "With a U, an order of the d orbitals can distort a crystal far more than it really does."], "caution": "Some of these results are doubtful; see the notes after them.", "values": {"sites": {"K1": {"Vzz_1e21_V_per_m2": -0.98, "asymmetry": 0.49, "isotope": "39K", "quadrupole_coupling_size_MHz": 1.42, "highest_NQR_line_MHz": 0.739}, "K2": {"Vzz_1e21_V_per_m2": -0.86, "asymmetry": 0.83, "isotope": "39K", "quadrupole_coupling_size_MHz": 1.25, "highest_NQR_line_MHz": 0.694}, "Na": {"Vzz_1e21_V_per_m2": -0.61, "asymmetry": 0.07, "isotope": "23Na", "quadrupole_coupling_size_MHz": 1.53, "highest_NQR_line_MHz": 0.767}, "Fe": {"Vzz_1e21_V_per_m2": 20.3, "asymmetry": 0.1}, "Cl1": {"Vzz_1e21_V_per_m2": 5.61, "asymmetry": 0.19, "Vzz_axis": "towards a neighbouring Fe", "isotope": "35Cl", "quadrupole_coupling_size_MHz": 11.1, "highest_NQR_line_MHz": 5.57}, "Cl2": {"Vzz_1e21_V_per_m2": 5.21, "asymmetry": 0.16, "Vzz_axis": "towards a neighbouring Fe", "isotope": "35Cl", "quadrupole_coupling_size_MHz": 10.3, "highest_NQR_line_MHz": 5.16}, "Cl3": {"Vzz_1e21_V_per_m2": 4.84, "asymmetry": 0.16, "Vzz_axis": "towards a neighbouring Fe", "isotope": "35Cl", "quadrupole_coupling_size_MHz": 9.56, "highest_NQR_line_MHz": 4.8}}}, "structure": {"cell": {"a": 11.337, "b": 11.904, "c": 8.281, "beta": 93.09}, "sites": [["K", "4e", 0, 0.1283, 0.25], ["K", "8f", 0.1914, 0.4383, 0.3727], ["Na", "4e", 0, 0.7489, 0.25], ["Fe", "4c", 0.25, 0.25, 0], ["Cl", "8f", 0.0661, 0.3555, 0.0464], ["Cl", "8f", 0.1263, 0.083, 0.9188], ["Cl", "8f", 0.2314, 0.314, 0.7084]], "relaxed_in": "r²SCAN+U+rVV10 (U = 2.5 eV on Fe)", "starting_structure": "a measured one from the Crystallography Open Database"}, "ground_state": {"method": "r²SCAN+U+rVV10", "program": "dft", "energy_above_hull_meV_per_atom": 0, "magnetic_order": "antiferromagnetic", "kind_of_order_is_decided_in_this_method": false}, "notes_on_the_results": {"notes": ["By Löwdin's projections, Cl1's p orbital along the axis of Vzz holds 1.85 electrons, and the two across it 1.94 each on average; Cl2's p orbital along the axis of Vzz holds 1.86 electrons, and the two across it 1.94 each on average; Cl3's p orbital along the axis of Vzz holds 1.87 electrons, and the two across it 1.94 each on average. These counts move charge from anions to cations, so they compare only between sites with like neighbours, and to about 0.03 electron. In our tests an imbalance of under 0.2 electron followed the gradient poorly.", "Where the asymmetry is near 1, Vzz's sign and axis say little.", "The remaining notes are on the crystal's structure and ground state.", "The crystal's relaxation began in space group R-3c with 22 atoms in the primitive cell, and didn't keep that symmetry.", "The magnetic order is undecided, since the lowest states are too close to rank with confidence.", "The gap depends on the order: in r²SCAN+U+rVV10 and on the same k-points, another state, with a net moment of 4.0 μB per formula unit, has a gap that is 0.09 eV narrower.", "The electrons with a U may settle in several states, and this is the lowest that a search found in this cell."]}, "run_times": {"this_property": ["r²SCAN+U+rVV10 single point with electric field gradients (22 atoms, 96 k-points, spin-polarised): 60 s on 16 vCPUs (AMD EPYC).", "r²SCAN+U+rVV10 single point (22 atoms, 96 k-points, spin-polarised): 83 s on 16 vCPUs (AMD EPYC).", "Together these used 38 vCPU-minutes."]}}